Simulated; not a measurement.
{"what": "the Cl 2p, Si 2p and O 1s XPS lines at a defect", "defect": "a dangling bond on Si, backed by one Ge, one O and one Si", "passivant": "Cl", "place": "0.6 Å into the Si₀.₅Ge₀.₅ from interface 1, the upper (001) face of Si₀.₅Ge₀.₅ under SiO₂", "stack": "HfO₂/SiO₂ on Si₀.₅Ge₀.₅(001)", "series": ["XPS lines: one dangling bond's passivants (at H102, a dangling bond on Si, backed by one Ge, one O and one Si) in a stack of HfO₂/SiO₂ on Si₀.₅Ge₀.₅(001), by the passivant", "XPS lines: Cl, at the dangling bond that H102 leaves in a stack of HfO₂/SiO₂ on Si(001), and in stacks of the same bonding, by the channel's share of Ge"], "model": "The clean cell has 289 atoms and is 10.9 × 10.9 Å in the plane. It repeats 16 Å of Si₀.₅Ge₀.₅, 6 Å of amorphous SiO₂, 10 Å of amorphous HfO₂ and 6 Å of amorphous SiO₂, with no vacuum. The cell is a periodic stack of 16 Å of Si₀.₅Ge₀.₅(001), at Si's r²SCAN lattice in the plane, and 10 Å of amorphous HfO₂, of about 9.5 g/cm³, with 6 Å of amorphous SiO₂ between them on each side. The alloy is ordered, and its outermost plane on each face is all Si. The channel's two faces have 24 Si–O and 4 Si–H bonds, and 2 Si–Si between their own atoms. The film has just enough oxygen to close every shell. The learned potentials NEP89 and PET-MAD melted the film and cooled it over about 160 ps, with restraints that kept the faces' chosen bonds, the layers and a small dipole, and kept it from crystallising. It was chosen from several such quenches for a clean gap and a weak field in the channel, in r²SCAN, as HfO₂/SiO₂ on Si(001), whose elements were then changed. r²SCAN made and undid 12 defects in it, to let it settle, and relaxed its atoms and its period. A real interface has many local structures, and this is only one model.", "method": "XPS binding energies by ΔSCF in VASP 6.6.1, with plane waves to 420 eV and PAW potentials, in the screened hybrid HSE06, the meta-GGA r²SCAN and the GGA PBEsol, each self-consistent. A binding energy is the total energy with one core electron taken from one atom, less the ground state's, with the atoms held. The valence electrons relax about the hole. The hole is spherical and has no spin, and the other core electrons are frozen, so there are no multiplets, spin–orbit splittings, satellites or widths. The structures were relaxed beforehand in our DFT code's HSE06. The runs have the one k-point (¼, ¼, ¼). The electron leaves the cell, and the hole's periodic images are removed by this study's own solution of Komsa and Pasquarello's model, with the layers' calculated optical permittivities. That leaves a lone hole at its nearest interface, with the thick layer on each side going on for ever, and with any layer of under 8.5 Å between them as it is. No layer has free carriers. The defect has the lowest form that a search found near its site, from starts that were built by rule or proposed by learned potentials. It's named as it was built, and its bonds show what it became. Only a few of the added and near atoms have a hole. Most near ones were picked for a bond to an added atom or for the largest change of their potential in our DFT code, so they aren't typical. Each charge has the spin that a search for lower electronic states found in our DFT code, and keeps it with the hole. Of the charges that stayed at the defect, those given are up to three that HSE06 has lowest as the Fermi level crosses the gap of Si₀.₅Ge₀.₅, with the one at its top, and the neutral one of a bare O vacancy. None under −4 was tried, and those over +4 only for some impurities and added protons. The defect's own images are removed by that model too, with static permittivities, and its cell is lined up with the clean stack at the far atoms. The PAW files are Cl_GW, Ge_d_GW, H, Hf_sv_GW, O and Si_GW. VASP's warning from BRMIX comes once, as a charged cell's run starts from neutral atoms' densities, and is harmless there. Where mixing didn't settle, a run went on by direct minimisation, and any error from FEXCP is that first try's.", "known_errors": "Against measurements, this study's HSE06 values (r²SCAN's at metals) were off on average by 0.32 eV (28.4%) in 55 shifts of atoms at interfaces or defects (with the right sign in 50 of the 51 of 0.3 eV or more), 0.33 eV (12.1%) in 16 shifts between layers (with the right sign in 16 of the 16 of 0.3 eV or more) and 0.42 eV (42% of a typical shift of 1 eV) in 38 lines counted from another element's or from a metal's Fermi level. Our marks are 25% with nine right signs in ten for each of the first two groups, and 0.5 eV for the third. By those, the first misses. Without GeO₂'s values, whose miss led us to change Ge's PAW file, the first group was 0.29 eV (26.6%) off, and the first misses. 49 more measured values have no calculated one. A measured peak's assignment to a bonding is itself often inferred, and some were measured on another shell, as Ga's and Ge's 3d. Of the shifts in the first two groups, Si's 36 were 0.20 eV (10.8%) off; O's 12 were 0.50 eV (32.1%) off. As a test of the frozen core, HSE06's shifts between gas molecules were set against all-electron ΔSCF in PySCF: Cl 2p was, on average over 2 shifts, 0.04 eV (4%) too large; Si 2p was, on average over 5 shifts, 0.26 eV (12%) too large; O 1s was, on average over 15 shifts, 0.02 eV (1%) off. In r²SCAN, a cell of twice the area moved six shifts in three clean stacks by up to 0.04 eV (4% of a shift of 1 eV), and a 4 × 4 mesh of k-points by up to 0.01. A shift between two layers includes this model's interface dipole. Its error can only be judged from the band offsets, which have the functional's own error too. In our DFT code's HSE06 its barrier for holes from amorphous HfO₂ into amorphous SiO₂, as a mean over its interfaces, is 0.54 eV (53%) under the median of 2 laboratories' measurements. Over this study's defects the size checks average 0.02, 0.03 and 0.07 eV at charges 0, ±1 and ±2 (about 9, 3 and 6% of the initial-state changes), though far-reaching forms have none. At ±3 and ±4, where few have one, the correction for the defect's images averages 0.4 eV (25%). No higher charge has one, so those are the least sure. ", "notes": ["No value is given where the far atoms' levels don't move as a lone hole would move them, so that its images can't be removed. That is so in HSE06 for O270 in the clean stack.", "A hole and its periodic images can pull an empty level under the filled ones, and the lowest state then has electrons in that level, which sudden photoemission need not put there. Where that happened or was likely, or the run didn't settle, the value is instead that of the state which direct minimisation reaches from the ground state's orbitals, with no empty bands, of which VASP warns. That is so in r²SCAN and PBEsol for O270 in the clean stack, O247 in the clean stack and O142 in the clean stack."], "conventions": "A shift is positive where the binding energy is higher, and counts from a layer's mean line in the clean stack: Si 2p from that of the Si₀.₅Ge₀.₅ and O 1s from that of the amorphous SiO₂ between interfaces 1 and 2. A mean line is that of the layer's regular inner atoms, with their mean initial state and the mean screening of up to three of them. A shift's initial-state part is that of the core's Kohn–Sham level in the ground state, and its final-state part is the rest, which comes from how the hole is screened. Each binding energy is calculated as a difference from the same line in a gas, and put on an absolute scale by the measured Cl 2p₃/₂ at 207.22 eV in HCl (as given in Jolly, Lawrence Berkeley Laboratory report LBL-2565, 1974, on an old scale that is probably about 0.2 eV low), Si 2p at 107.3 eV in SiH₄ (as given in Ozaki, arXiv:1607.05544, 2016) and O 1s at 539.9 eV in H₂O (as given in Huang, J. Chem. Theory Comput., 20, 7990, 2024). A shift uses no measured value. The valence edge of Si₀.₅Ge₀.₅ is its bulk's, at the layer's middle in the clean stack, in each functional's own bands, and a crystal's includes spin–orbit coupling. Its distance from this cell's last filled level is our DFT code's, with r²SCAN's for PBEsol. A measurement from the Fermi level is higher by that level's height over the edge. An IAO charge is an atom's charge in our DFT code's intrinsic atomic orbitals, in HSE06, without the hole. Atoms keep their numbers in the clean stack. A depth counts from the plane that divides two layers, which an interface's own atoms can lie on either side of. Interface 1 is the upper (001) face of Si₀.₅Ge₀.₅ under SiO₂. Interface 2 is the first interface of SiO₂ with HfO₂. Interface 3 is the second interface of SiO₂ with HfO₂. Interface 4 is the lower (001) face of Si₀.₅Ge₀.₅ under SiO₂. Added atoms follow the last. A change is an atom's binding energy with the defect, less its own in the clean stack. Places in Å count from the defect's centre, with z across the layers.", "mean_lines_of_the_clean_stack": [{"line": "Si 2p", "layer": "Si₀.₅Ge₀.₅", "inner_atoms": 32, "of_which_a_hole_counts_in_the_mean": 1, "shift_eV": "the zero", "Si 2p binding energy from the valence edge of Si₀.₅Ge₀.₅, eV": {"HSE06": 99.69, "r²SCAN": 99.8, "PBEsol": 100.09}, "standard_deviation_of_their_initial_state_shifts_in_PBEsol_eV": 0.07, "slope_of_the_layer's_initial_state_shifts_along_z_in_PBEsol_eV_per_nm": 0.03, "part of the line that is screening by the other layers, in the continuum model, eV": 0.02}, {"line": "Si 2p", "layer": "amorphous SiO₂ between interfaces 1 and 2", "inner_atoms": 9, "of_which_a_hole_counts_in_the_mean": 3, "shift_eV": {"HSE06": 3.7, "r²SCAN": 3.79, "PBEsol": 3.4}, "Si 2p binding energy from the valence edge of Si₀.₅Ge₀.₅, eV": {"HSE06": 103.39, "r²SCAN": 103.59, "PBEsol": 103.49}, "standard_deviation_of_their_initial_state_shifts_in_PBEsol_eV": 0.22, "slope_of_the_layer's_initial_state_shifts_along_z_in_PBEsol_eV_per_nm": -0.36, "part of the line that is screening by the other layers, in the continuum model, eV": -0.56}, {"line": "O 1s", "layer": "amorphous SiO₂ between interfaces 1 and 2", "inner_atoms": 14, "of_which_a_hole_counts_in_the_mean": 3, "shift_eV": "the zero", "O 1s binding energy from the valence edge of Si₀.₅Ge₀.₅, eV": {"HSE06": 532.53, "r²SCAN": 532.81, "PBEsol": 532.93}, "standard_deviation_of_their_initial_state_shifts_in_PBEsol_eV": 0.16, "slope_of_the_layer's_initial_state_shifts_along_z_in_PBEsol_eV_per_nm": -0.36, "part of the line that is screening by the other layers, in the continuum model, eV": -0.55}, {"line": "O 1s", "layer": "amorphous HfO₂", "inner_atoms": 27, "of_which_a_hole_counts_in_the_mean": 2, "shift_eV": {"HSE06": -1.42, "r²SCAN": -1.46, "PBEsol": -1.39}, "O 1s binding energy from the valence edge of Si₀.₅Ge₀.₅, eV": {"HSE06": 531.11, "r²SCAN": 531.35, "PBEsol": 531.54}, "standard_deviation_of_their_initial_state_shifts_in_PBEsol_eV": 0.23, "slope_of_the_layer's_initial_state_shifts_along_z_in_PBEsol_eV_per_nm": 0.02, "part of the line that is screening by the other layers, in the continuum model, eV": 0.01}, {"line": "Si 2p", "layer": "amorphous SiO₂ between interfaces 3 and 4", "inner_atoms": 8, "of_which_a_hole_counts_in_the_mean": 3, "shift_eV": {"HSE06": 3.88, "r²SCAN": 3.96, "PBEsol": 3.54}, "Si 2p binding energy from the valence edge of Si₀.₅Ge₀.₅, eV": {"HSE06": 103.57, "r²SCAN": 103.76, "PBEsol": 103.63}, "standard_deviation_of_their_initial_state_shifts_in_PBEsol_eV": 0.54, "slope_of_the_layer's_initial_state_shifts_along_z_in_PBEsol_eV_per_nm": -0.12, "part of the line that is screening by the other layers, in the continuum model, eV": -0.57}, {"line": "O 1s", "layer": "amorphous SiO₂ between interfaces 3 and 4", "inner_atoms": 16, "of_which_a_hole_counts_in_the_mean": 3, "shift_eV": {"HSE06": -0.02, "r²SCAN": -0.03, "PBEsol": -0.04}, "O 1s binding energy from the valence edge of Si₀.₅Ge₀.₅, eV": {"HSE06": 532.51, "r²SCAN": 532.78, "PBEsol": 532.89}, "standard_deviation_of_their_initial_state_shifts_in_PBEsol_eV": 0.33, "slope_of_the_layer's_initial_state_shifts_along_z_in_PBEsol_eV_per_nm": -0.12, "part of the line that is screening by the other layers, in the continuum model, eV": -0.56}], "the_same_atoms_in_the_clean_stack": [{"atom": "Si91", "place": "0.7 Å into the Si₀.₅Ge₀.₅ from interface 1", "bonds_angstrom": {"H102": 1.477, "O97": 1.661, "Si88": 2.324, "Ge81": 2.34}, "iao_charge": 0.69, "Si 2p shift, eV": {"HSE06": 0.94, "r²SCAN": 0.99, "PBEsol": 0.84}, "parts_of_PBEsol's_shift_eV": {"initial_state": 0.19, "final_state": 0.65}}, {"atom": "O97", "place": "0.1 Å into the Si₀.₅Ge₀.₅ from interface 1", "bonds_angstrom": {"Si94": 1.646, "Si91": 1.661}, "bond_angles_degrees": [143], "iao_charge": -0.89, "O 1s shift, eV": {"HSE06": -1.04, "r²SCAN": -1.0, "PBEsol": -1.0}, "parts_of_PBEsol's_shift_eV": {"initial_state": 0.11, "final_state": -1.11}}], "with_the_defect": [{"charge": "0", "net_spin_moment_mu_B": 0, "Fermi levels at which our DFT code's HSE06 has it lowest of the charges that stayed at the defect, in eV over the valence edge of Si₀.₅Ge₀.₅ where that layer comes nearest, in a gap of 0.74 eV": [0.0, 0.74], "place": "0.2 Å into the Si₀.₅Ge₀.₅ from interface 1", "new_bonds_angstrom": {"Si91–Cl290": 2.07}, "atoms_with_a_hole": [{"atom": "Cl290", "which": "added", "place": "0.4 Å into the amorphous SiO₂ from interface 1", "bonds_angstrom": {"Si91": 2.074}, "iao_charge": -0.28, "Cl 2p₃/₂ binding energy from the valence edge of Si₀.₅Ge₀.₅, eV": {"HSE06": 198.96, "r²SCAN": 199.22, "PBEsol": 199.31}}, {"atom": "Si91", "which": "bonded to the added Cl", "place": "0.8 Å into the Si₀.₅Ge₀.₅ from interface 1", "bonds_angstrom": {"O97": 1.653, "Cl290": 2.074, "Si88": 2.309, "Ge81": 2.32}, "iao_charge": 0.85, "Si 2p shift, eV": {"HSE06": 1.66, "r²SCAN": 1.68, "PBEsol": 1.48}, "parts_of_PBEsol's_shift_eV": {"initial_state": 0.89, "final_state": 0.59}, "change_eV": {"HSE06": 0.72, "r²SCAN": 0.69, "PBEsol": 0.64}, "parts_of_PBEsol's_change_eV": {"initial_state": 0.7, "final_state": -0.06}}, {"atom": "O97", "which": "2.3 Å from the defect's centre", "place": "0.1 Å into the Si₀.₅Ge₀.₅ from interface 1", "bonds_angstrom": {"Si91": 1.653, "Si94": 1.661}, "bond_angles_degrees": [139], "iao_charge": -0.88, "O 1s shift, eV": {"HSE06": -0.88, "r²SCAN": -0.85, "PBEsol": -0.86}, "parts_of_PBEsol's_shift_eV": {"initial_state": 0.3, "final_state": -1.16}, "change_eV": {"HSE06": 0.16, "r²SCAN": 0.15, "PBEsol": 0.14}, "parts_of_PBEsol's_change_eV": {"initial_state": 0.19, "final_state": -0.05}}], "near_atoms_angstrom": {"Si91": [-0.66, -0.52, -0.61], "Cl290": [0.66, 0.52, 0.61], "O97": [-1.7, -1.57, 0.13], "Ge81": [0.91, -1.7, -1.86], "Si88": [-1.89, 1.12, -1.66], "O129": [-1.5, 0.22, 2.58], "O272": [0.41, -1.76, 2.64], "O101": [2.4, -2.4, 0.93], "Si217": [-1.02, -1.21, 3.21], "Si175": [-1.72, 1.81, 2.74], "O205": [-0.29, 2.57, 2.78], "O103": [1.91, 3.12, 1.27], "Si119": [1.94, -2.33, 2.48], "Si94": [-2.83, -2.7, -0.29], "Ge84": [3.54, 1.19, -1.38], "Si92": [2.62, 3.13, -0.24], "Si275": [0.65, 3.71, 2.12], "Si80": [-3.27, -0.24, -2.99], "Ge73": [-0.52, -3.12, -3.13]}, "PBEsol's initial-state changes of the near atoms' lines, with no hole, eV": {"Si91 2p": 0.7, "O97 1s": 0.19, "Ge81 2p": 0.01, "Si88 2p": 0.03, "O129 1s": -0.07, "O272 1s": -0.08, "O101 1s": 0.0, "Si217 2p": -0.05, "Si175 2p": -0.01, "O205 1s": -0.04, "O103 1s": -0.04, "Si119 2p": -0.02, "Si94 2p": 0.12, "Ge84 2p": 0.0, "Si92 2p": 0.0, "Si275 2p": -0.02, "Si80 2p": 0.01, "Ge73 2p": 0.01}}], "agreement_of_the_functionals_on_the_changes": {"margin": 0.1, "all methods": {"on_each_atom's_sign": {"agree": 2, "disagree": 0}, "on_each_pair's_order": {"agree": 1, "disagree": 0}}, "r²SCAN against HSE06": {"on_each_atom's_sign": {"agree": 2, "disagree": 0}, "on_each_pair's_order": {"agree": 1, "disagree": 0}, "mean_difference": -0.02, "mean_absolute_difference_as_percent_of_the_mean_size": 4.5, "mean_absolute_difference_in_changes_between_atoms_as_percent_of_their_mean_size": 3.6}, "PBEsol against HSE06": {"on_each_atom's_sign": {"agree": 2, "disagree": 0}, "on_each_pair's_order": {"agree": 1, "disagree": 0}, "mean_difference": -0.05, "mean_absolute_difference_as_percent_of_the_mean_size": 11.4, "mean_absolute_difference_in_changes_between_atoms_as_percent_of_their_mean_size": 10.7}}, "median minutes for one hole on 32 CPUs, with each functional starting from the last one's orbitals": {"PBEsol": 15.2, "r²SCAN": 11.1, "HSE06": 86.7}, "run_times": ["single points of the ground state in VASP, in PBEsol, then r²SCAN, then HSE06, 2 runs (289 atoms): 10,082 to 11,101 s each on 32 vCPUs (AMD EPYC).", "single points with a core hole in VASP, in PBEsol, then r²SCAN, then HSE06, 21 runs (289 atoms): 4,735 to 29,966 s each on 32 vCPUs (AMD EPYC, Intel Xeon).", "single points with a core hole and no empty bands in VASP, from PBEsol's ground state, in PBEsol, then r²SCAN, 3 runs (289 atoms): 1,320 to 2,032 s each on 32 vCPUs (AMD EPYC)."]}